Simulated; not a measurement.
{"formula": "Ag2ZnF5", "space_group": "Cc", "property": "surface energy and band edges", "of": {"face": "(2 0 -1)", "terminations": ["F, with F at 0.20 Å, F at 0.41 Å and Ag at 1.15 Å beneath it as cut", "F, with F at 0.16 Å and Ag at 1.16 Å beneath it as cut"]}, "method": {"name": "r²SCAN on a slab", "program": "dft"}, "notes": ["The cut breaks 15.2 Ag–F (2.08 to 2.56 Å) and 2.5 Zn–F (2.00 Å) bonds per nm², for the two new faces together.", "The slab's two sides differ, so its energy and stress are their means, and any pair of numbers is in the order of the terminations.", "The slab is bare and stoichiometric. A learned potential (PET-OMat) chose its cut and starting positions, from which r²SCAN relaxed it, with its middle held.", "The remaining notes are on the crystal's structure and ground state.", "r²SCAN can choose the wrong magnetic order, or give one to a crystal that really has none."], "caution": "Some of these results are doubtful; see the notes after them.", "values": {"mean_surface_energy_J_per_m2": null, "ionisation_energy_eV": null, "electron_affinity_eV": null}, "structure": {"cell": {"a": 11.862, "b": 5.494, "c": 7.433, "beta": 116.28}, "sites": [["Ag", "4a", 0, 0.0047, 0], ["Ag", "4a", 0.18, 0.4784, 0.8236], ["Zn", "4a", 0.3155, 0.0116, 0.1145], ["F", "4a", 0.1269, 0.1952, 0.4358], ["F", "4a", 0.1946, 0.2744, 0.0996], ["F", "4a", 0.2946, 0.131, 0.845], ["F", "4a", 0.3782, 0.3048, 0.5863], ["F", "4a", 0.4706, 0.2189, 0.2335]], "relaxed_in": "r²SCAN", "starting_structure": "a calculated one from the Alexandria database", "slab": {"atoms": 48, "thickness_A": 16.5, "surface_cell": {"a": 5.49, "b": 7.68, "gamma": 69.0}}}, "ground_state": {"method": "r²SCAN", "program": "dft", "energy_above_hull_meV_per_atom": 39, "magnetic_order": "ferromagnetic", "kind_of_order_is_decided_in_this_method": false}, "notes_on_the_results": {"notes": ["More than 3.5 Å below the face, neighbouring atoms move 0.5 Å against each other as the slab relaxes, so it may no longer be a piece of this crystal. So its figures are unreliable, and none is given as a value.", "The remaining notes are on the crystal's structure and ground state.", "The magnetic order is undecided, since the lowest states are too close to rank with confidence.", "Without a U, the gap in r²SCAN of a compound with moments on an open d shell can be several times too narrow."], "on_the_method": {"known_error": "None applies, since it gives no value."}}, "run_times": {"this_property": ["The learned potential PET-OMat, first guess at the structure, which DFT may not use (16 atoms): 12 s on 4 vCPUs (AMD EPYC).", "The learned potential PET-OMat, screening and relaxations of candidate slabs, 3 runs (at most 96 atoms): from 73 s (1 face) to 12 min (15 faces) on 16 vCPUs, summing to 14 min.", "r²SCAN single point, 38 runs (spin-polarised): from 24 s (32 atoms, 12 k-points, cell with vacuum) to 14 min (96 atoms, 40 k-points, cell with vacuum) on 16 vCPUs (AMD EPYC), summing to 2.5 h.", "r²SCAN relaxation in a fixed cell, 18 runs (spin-polarised, cell with vacuum): from 41 s (32 atoms, 15 k-points, 6 steps) to 22 min (96 atoms, 21 k-points, 13 steps) on 16 vCPUs (AMD EPYC), summing to 86 min.", "HSE06 single point with band energies, 2 runs (16 atoms, 36 k-points, bands at 6 k-points, spin-polarised): 64 to 78 s each on 16 vCPUs (AMD EPYC).", "PBEsol+U single point, 2 runs (16 atoms, 12 k-points, spin-polarised): 14 to 15 s each on 4 vCPUs (AMD EPYC).", "PBEsol+U search for the lowest filling of the orbitals (16 atoms, 12 k-points, spin-polarised, light settings): 18 s on 4 vCPUs (AMD EPYC).", "HSE06 single point with band energies (16 atoms, 36 k-points, bands at 16 k-points, spin-polarised): 1.8 min on 16 vCPUs (AMD EPYC).", "r²SCAN single point with band energies (16 atoms, 36 k-points, bands at 1 k-point, spin-polarised): 23 s on 4 vCPUs (AMD EPYC).", "r²SCAN single point with band energies, 3 runs (spin-polarised): from 14 s (16 atoms, 100 k-points, bands at 1 k-point) to 14 min (96 atoms, 40 k-points, bands at 17 k-points, cell with vacuum) on 16 vCPUs (AMD EPYC), summing to 20 min.", "HSE06 single point, 4 runs (spin-polarised, cell with vacuum): from 3.4 min (32 atoms, 12 k-points) to 21 min (64 atoms, 8 k-points) on 16 vCPUs (AMD EPYC), summing to 33 min.", "Together these used 82 vCPU-hours.", "These runs were for 6 cuts of its faces together."]}}